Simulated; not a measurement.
{"series": "HCHO* → HCO* + H* on Rh(111)", "what_changes": "the layer that covers the face", "about": "These values are gathered from the members' own records, and the series may have further members that aren't given here. A pair of members is compared in the methods that have both. The methods disagree on it if two put it in opposite orders, each by more than any stated margin, and it's otherwise too close to tell if one is within that margin. Signs are counted likewise. A percentage is null where the mean size is within the margin. Agreement between methods doesn't show that they're right.", "quantities": [{"quantity": "the top above the free molecule, in eV", "methods_and_checks": ["Plane-wave PAW DFT. rev-vdW-DF2 made the structures and vibrations, from starts that learned potentials proposed, and r²SCAN+rVV10, optB88-vdW and RPBE are single points on those structures. optB88-vdW is close kin to rev-vdW-DF2, so their agreement shows little. RPBE has no dispersion, so it binds large fragments too weakly, to the slab and to each other. A star marks what is adsorbed. Energies are electronic, with no zero-point energy unless they say so. PET-MAD ran with D3 dispersion. A covered cell keeps its whole layer, and no barrier to getting through that is counted. Against 15 barriers of small molecules on Ru, Rh, Ir and NiAl, derived from measurements (three are those of functionals that match molecular beams, one of them RPBE), the mean absolute error was 0.41 eV (46% of the mean size) in rev-vdW-DF2, 0.50 (55%) in r²SCAN+rVV10, 0.35 (39%) in optB88-vdW and 0.16 (18%) in RPBE. On average rev-vdW-DF2 put the 7 from the gas 0.56 eV (77%) too low, the 5 splittings on the surface 0.29 eV (31%) too low and the 3 recombinations 0.28 eV (22%) too high. In rev-vdW-DF2, 29 differences between them of over 0.2 eV (0.87 on average) were 58% off, and 86% had the right sign. So rev-vdW-DF2 missed our pass mark (0.2 eV and 25%, with differences under 50% off and 85% right in sign). RPBE met it. Trends between faces are barely tested. No measured case had a halogen, a precursor or a large ligand, or was on Mo or a silicide. That check is of clean faces. Among spectators only two values were checked, water's binding among O on Ru and CO's barrier to burning among O on Rh (with 0.44 of a layer, against the measured 0.5), and the mean absolute error was 0.18 eV (20% of the mean size) in rev-vdW-DF2, 0.33 (37%) in r²SCAN+rVV10, 0.18 (21%) in optB88-vdW and 0.27 (30%) in RPBE. These are too few for a pass."], "members": [{"member": "none", "rev-vdW-DF2": -1.0, "r²SCAN+rVV10": -1.29, "optB88-vdW": -0.9, "RPBE": -0.21}, {"member": "hfac*, 2 in the cell, or 1.3 a nm² (hfac is hexafluoroacetylacetonate, C5HO2F6)", "note": "Its own record lists doubts.", "rev-vdW-DF2": -1.07, "r²SCAN+rVV10": -1.34, "optB88-vdW": -0.99, "RPBE": -0.19}, {"member": "(Cp)*, 3 in the cell, or 1.9 a nm² (Cp is cyclopentadienyl, C5H5)", "note": "Its own record lists doubts.", "rev-vdW-DF2": -1.04, "r²SCAN+rVV10": -1.33, "optB88-vdW": -0.96, "RPBE": -0.12}, {"member": "(EtCp)*, 3 in the cell, or 1.9 a nm² (EtCp is ethylcyclopentadienyl, C7H9)", "note": "Its own record lists doubts.", "rev-vdW-DF2": -0.92, "r²SCAN+rVV10": -1.21, "optB88-vdW": -0.86, "RPBE": 0.07}, {"member": "(MeCp)*, 3 in the cell, or 1.9 a nm² (MeCp is methylcyclopentadienyl, C6H7)", "note": "Its own record lists doubts.", "rev-vdW-DF2": -1.03, "r²SCAN+rVV10": -1.31, "optB88-vdW": -0.95, "RPBE": -0.12}, {"member": "acac*, 3 in the cell, or 1.9 a nm² (acac is acetylacetonate, C5H7O2)", "note": "Its own record lists doubts.", "rev-vdW-DF2": -0.99, "r²SCAN+rVV10": -1.25, "optB88-vdW": -0.93, "RPBE": -0.07}, {"member": "Me-amd*, 4 in the cell, or 2.5 a nm² (Me-amd is N,N'-dimethylacetamidinate, C4H9N2)", "note": "Its own record lists doubts.", "rev-vdW-DF2": -1.11, "r²SCAN+rVV10": -1.4, "optB88-vdW": -1.04, "RPBE": -0.09}, {"member": "CH2CHCH2*, 3 in the cell, or 3.0 a nm²", "note": "Its own record lists doubts.", "rev-vdW-DF2": -1.03, "r²SCAN+rVV10": -1.34, "optB88-vdW": -0.93, "RPBE": 0.09}, {"member": "PF3*, 3 in the cell, or 3.0 a nm²", "note": "Its own record lists doubts.", "rev-vdW-DF2": -1.01, "r²SCAN+rVV10": -1.31, "optB88-vdW": -0.93, "RPBE": -0.09}, {"member": "Cl*, 6 in the cell, or 6.0 a nm²", "note": "Its own record lists doubts.", "rev-vdW-DF2": -0.46, "r²SCAN+rVV10": -0.67, "optB88-vdW": -0.42, "RPBE": 0.39}, {"member": "CO*, 10 in the cell, or 9.9 a nm²", "note": "Its own record lists doubts.", "rev-vdW-DF2": -0.23, "r²SCAN+rVV10": -0.56, "optB88-vdW": -0.17, "RPBE": 1.01}, {"member": "F*, 12 in the cell, or 11.9 a nm²", "note": "On the lowest proposed path DFT couldn't converge this step's saddle, so the barrier is only an estimate, which may be too high or too low. Its own record lists doubts.", "rev-vdW-DF2": 0.17, "r²SCAN+rVV10": -0.14, "optB88-vdW": 0.22, "RPBE": 1.26}], "agreement": {"margin": 0.05, "all methods but RPBE": {"on_each_member's_sign": {"agree": 11, "disagree": 1}, "on_each_pair's_order": {"agree": 43, "disagree": 0, "too_close_to_tell": 23}}, "all methods": {"on_each_member's_sign": {"agree": 7, "disagree": 5}, "on_each_pair's_order": {"agree": 37, "disagree": 4, "too_close_to_tell": 25}}, "r²SCAN+rVV10 against rev-vdW-DF2": {"on_each_member's_sign": {"agree": 11, "disagree": 1}, "on_each_pair's_order": {"agree": 44, "disagree": 0, "too_close_to_tell": 22}, "mean_difference": -0.286, "mean_absolute_difference_as_percent_of_the_mean_size": 34.1, "mean_absolute_difference_in_changes_between_members_as_percent_of_their_mean_size": 8.2}, "optB88-vdW against rev-vdW-DF2": {"on_each_member's_sign": {"agree": 12, "disagree": 0}, "on_each_pair's_order": {"agree": 46, "disagree": 0, "too_close_to_tell": 20}, "mean_difference": 0.0717, "mean_absolute_difference_as_percent_of_the_mean_size": 8.5, "mean_absolute_difference_in_changes_between_members_as_percent_of_their_mean_size": 5.4}, "RPBE against rev-vdW-DF2": {"on_each_member's_sign": {"agree": 8, "disagree": 4}, "on_each_pair's_order": {"agree": 40, "disagree": 1, "too_close_to_tell": 25}, "mean_difference": 0.971, "mean_absolute_difference_as_percent_of_the_mean_size": 115.8, "mean_absolute_difference_in_changes_between_members_as_percent_of_their_mean_size": 36.4}}}]}